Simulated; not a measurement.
{"formula": "Rb2Zn3PtF12", "space_group": "R-3m", "property": "effective masses", "method": {"name": "r²SCAN without spin–orbit coupling or phonons, as the bare bands' conductivity masses, averaged over each edge's carriers at 300 K", "program": "The DFT code and BoltzTraP2 26.3.1"}, "notes": ["A carrier's mass is the harmonic mean over directions.", "The distance to the next band is the least at one k-point, among the states within 0.1 eV of the edge.", "Spin–orbit coupling on its heavy atoms can change the masses markedly.", "Values are capped at 50 mₑ. A heavier mass is only rough, and the interpolation's noise can make it far too light.", "Coordinates of k are in the reciprocal axes of the conventional cell.", "The remaining notes are on the crystal's structure and ground state.", "In our tests on compounds of Rh, Ir, Pd, Pt or Au with oxygen or a halogen, the gap in r²SCAN was typically 30 to 50% narrower than HSE06's, which may itself be too wide."], "caution": "Some of these results are doubtful; see the notes after them.", "values": {"electron_mass_mₑ": 9.9, "electron_masses_by_direction_mₑ": {"in the ab plane": 10, "along c": 9.8}, "electron_density_of_states_mass_mₑ": 18, "effective_density_of_conduction_states_at_300_K_per_cm3": 1.9e+21, "conduction_bottom_at": "zone-boundary point k = (0.5, 0, 0.5)", "distance_to_the_next_conduction_band_eV": 0.0, "hole_mass_mₑ": 1.6, "hole_masses_by_direction_mₑ": {"in the ab plane": 1.1, "along c": "over 50"}, "hole_density_of_states_mass_mₑ": 3.6, "effective_density_of_valence_states_at_300_K_per_cm3": 1.7e+20, "valence_top_at": "Γ", "distance_to_the_next_valence_band_eV": 0.94}, "structure": {"cell": {"a": 7.254, "c": 18.801}, "sites": [["Rb", "6c", 0, 0, 0.3988], ["Zn", "9d", 0.5, 0, 0.5], ["Pt", "3a", 0, 0, 0], ["F", "18h", 0.1311, 0.8689, 0.945], ["F", "18h", 0.1329, 0.8671, 0.1889]], "relaxed_in": "r²SCAN", "starting_structure": "a calculated one from the Alexandria database"}, "ground_state": {"method": "r²SCAN", "program": "dft", "energy_above_hull_meV_per_atom": 55, "magnetic_order": "none"}, "notes_on_the_results": {"notes": ["Holes, whose edge lies at Γ: 1.05 mₑ in the ab plane and 28000 along c, with a harmonic mean of 1.57. Their density-of-states mass, with all bands and valleys, is 3.64 mₑ. At the edge's own wavevector, the next band lies 1.03 eV lower. Among the states within 0.1 eV of the edge, that vertical distance falls to about 0.94 eV.", "The gap of these bands, 2.28 eV, is well under HSE06's with spin–orbit coupling, 4.10, so their edges may be other states than the real ones, or have other shapes."], "on_the_method": {"known_error": "We have no test on bands as narrow as its electrons', whose masses depend strongly on the functional, and whose real carriers often hop as small polarons."}}, "run_times": {"this_property": ["r²SCAN single point with band energies, 2 runs (18 atoms, 50 k-points): 7 s (bands at 2 k-points) and 16 s (bands at 32 k-points) on 4 vCPUs (Intel Xeon).", "r²SCAN single point with band energies, 4 runs (18 atoms, 50 k-points): from 15 s (bands at 103 k-points) to 29 s (bands at 320 k-points) on 16 vCPUs (Intel Xeon), summing to 75 s.", "BoltzTraP2, band interpolation and Boltzmann transport (18 atoms, 3 bands, 285 irreducible k-points): 3 s on 4 vCPUs (Intel Xeon).", "Together these used 22 vCPU-minutes."]}}